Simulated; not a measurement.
{"formula": "Cs2HgPdCl6", "space_group": "I4/mmm", "property": "lattice thermal conductivity", "of": {"temperature_K": 600}, "method": {"name": "the phonons' Boltzmann equation with three-phonon, four-phonon and isotope scattering, and wave-like tunnelling between branches, on forces from r²SCAN+rVV10", "program": "The DFT code, phono3py 4.13 and FourPhonon 1.3, with our own scripts for the force constants", "known_error": "In our tests near 300 K, some in PBEsol, crystals that were too anharmonic for this method or had imaginary modes came out at 0.3 to 4 times the measured value."}, "notes": ["An element's sites are numbered in the order in which the structure lists them.", "Wavevectors q are in the reciprocal axes of the conventional cell.", "The values leave out spin–orbit coupling.", "The remaining notes are on the crystal's structure and ground state.", "In our tests on compounds of Rh, Ir, Pd, Pt or Au with oxygen or a halogen, the gap in r²SCAN+rVV10 was typically 30 to 50% narrower than HSE06's, which may itself be too wide."], "caution": "Some of these results are doubtful; see the notes after them.", "values": {"conductivity_W_per_m_K": null}, "structure": {"cell": {"a": 7.387, "c": 10.592}, "sites": [["Cs", "4d", 0, 0.5, 0.25], ["Hg", "2a", 0, 0, 0], ["Pd", "2b", 0, 0, 0.5], ["Cl", "4e", 0, 0, 0.2225], ["Cl", "8h", 0.2775, 0.2775, 0]], "relaxed_in": "r²SCAN+rVV10", "starting_structure": "a measured one from the Crystallography Open Database"}, "ground_state": {"method": "r²SCAN+rVV10", "program": "dft", "energy_above_hull_meV_per_atom": 0, "magnetic_order": "none"}, "notes_on_the_results": {"notes": ["The conductivity isn't settled, since in displacements as large as thermal motion's at 600 K the cubic forces are 32.3% of the harmonic ones, and we trust force constants of the lattice at rest only up to 30%. The fitted force constants give no imaginary phonon.", "Its phonons' widths are on average 34.0% of their frequencies, counting none as over 100%, where we trust this perturbation theory only up to 8%. Without four-phonon scattering, whose calculated rates are unsure once they are so high, the mean width would be 12.5%. The solution itself came to 0.24 W/(m K), as a mean over directions. That and the figures below may be far off, and count as no values. In our tests, crystals that were too anharmonic mostly came out at 0.4 to 0.9 times their measured conductivities, but CuI at 4 times. The force constants were fitted to the forces in 82 randomly displaced supercells, with Born charges found by perturbation theory with r²SCAN.", "By direction, the solution came to 0.25 W/(m K) in the plane of a and b, and 0.21 along c.", "The heat capacity is 1.42 MJ/(m³ K). In displacements as large as classical thermal motion's, the cubic forces are 32% of the harmonic ones. The strongest bonds set that figure, which says little of a loosely held atom. Over all the modes, most of which carry little heat, the phonons' widths are on average 34.0% of their frequencies, and would be 12.5% without four-phonon scattering. Four-phonon collisions make 37% of the scattering of those that carry the heat.", "Half of the heat is carried by phonons below 24 cm⁻¹, and nine tenths below 77, in a spectrum that reaches 338 and whose widest gap runs from 160 to 246. Half is carried by free paths of over 3.0 nm, in modes that hold 0.66% of the heat capacity. Half is carried by phonons that are faster than 1.6 km/s, and half by those that live longer than 1.4 ps. These medians follow whichever modes still carry the heat, so more scattering can raise them.", "By frequency, in steps of 50 cm⁻¹ from zero, the shares of the heat are 81, 11, 1, 0, 0 and 5%, with 2% above 300. By branch, counted from the lowest at each wavevector, the first 6 carry 21, 28, 27, 1, 1 and 0%, and the other 24 together 21%.", "These are the 8 modes with the largest shares of the heat on this mesh of 810 wavevectors, each with its number of equivalent wavevectors, its frequency, speed and lifetime, and their joint share: branch 3 at q = (1/9, 0, 0), ×4, 14 cm⁻¹, 2.8 km/s, 8.2 ps, 7.6%; branch 3 at q = (1/9, 0, 1/5), ×8, 22 cm⁻¹, 2.7 km/s, 2.3 ps, 3.9%; branch 2 at q = (1/9, 0, 0), ×4, 11 cm⁻¹, 2.1 km/s, 7.5 ps, 3.7%; branch 3 at q = (1/9, 1/9, 0), ×4, 23 cm⁻¹, 3.1 km/s, 3.7 ps, 3.6%; branch 3 at q = (0, 0, 1/5), ×2, 19 cm⁻¹, 3.0 km/s, 4.6 ps, 3.2%; branch 2 at q = (1/9, 0, 1/5), ×8, 14 cm⁻¹, 1.8 km/s, 4.0 ps, 3.0%; branch 2 at q = (1/9, 1/9, 1/5), ×8, 18 cm⁻¹, 1.9 km/s, 3.4 ps, 2.3%; branch 1 at q = (1/9, 0, 1/5), ×8, 14 cm⁻¹, 1.9 km/s, 2.9 ps, 2.3%. The modes nearest Γ also stand for the longer waves that the mesh misses, so their shares, and those of the lowest frequencies, depend on the mesh. The four-phonon rates are sampled at random, so the lifetime and share of a mode that is scattered mostly that way can be far off.", "It would be 40% higher without four-phonon scattering, the same with one isotope of each element, and the same by relaxation times. Tunnelling between modes gives 57% of it, or 0.14 W/(m K), which is left out of the shares of the heat above. Our own correction for the longest sound waves, which phono3py's mesh samples poorly, gives 6% of the conductivity. In grains of 100 nm, whose walls scatter every phonon, it is 0.23 W/(m K), or 96% as much. That includes 0.14 W/(m K) of tunnelling, which was calculated again with the walls' scattering added to the modes' widths. Of the heat in those grains, tunnelling aside, half is carried below 25 cm⁻¹ and nine tenths below 79, and the lowest three branches carry 75%. With tunnelling, the conductivity within such a grain is 0.25 W/(m K) along a, 0.25 along b and 0.21 along c. Tunnelling isn't calculated again for the mean values without four-phonon scattering and with one isotope of each element, but is held at 0.14 W/(m K).", "By the fitted force constants, the lowest optical mode at Γ is 39 cm⁻¹, moving the atoms mostly perpendicular to c, with 100% of its kinetic energy on Cl (100% on Cl2); and the lowest mode of the waves that double the cell, at the zone-boundary point q = (0, 0, 1), is 33 cm⁻¹, moving the atoms mostly perpendicular to c, with 55% of its kinetic energy on Hg, 21% on Cl (15% on Cl2), 13% on Pd and 11% on Cs. Under 40 cm⁻¹ the fit can be off by tens of cm⁻¹, and can hide a weak instability. A mode can be low because its atoms are heavy, so these shares needn't show which atom is held most loosely.", "At 600 K its phonons are strongly damped. Heat then also shifts their frequencies, which is left out, and can change the value by a third or more.", "A separate calculation of its harmonic spectrum, by frozen waves, found no imaginary mode at its own wavevectors."]}, "run_times": {"this_property": ["Drawing of randomly displaced supercells: 1 s on 4 vCPUs (AMD EPYC).", "r²SCAN+rVV10 single point, 86 runs: from 8 s (30 atoms, 9 k-points) to 23 s (50 atoms, 12 k-points) on 16 vCPUs (AMD EPYC), summing to 18 min.", "r²SCAN DFPT permittivity and Born charges with their ground state (10 atoms, 75 k-points, 6×6×6 k-mesh for the density and further k-points of its own for the field's response): 55 s on 16 vCPUs (AMD EPYC).", "phono3py and FourPhonon, phonon Boltzmann transport with three-phonon scattering and randomly sampled four-phonon processes, after a fit of force constants to given forces (10 atoms, 810 three-phonon q-points): 2.0 min on 16 vCPUs (AMD EPYC).", "Together these used 5.7 vCPU-hours."]}}